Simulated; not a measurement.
{"formula": "Sc5Sb2", "space_group": "Cmcm", "property": "relaxed structure and formation energy", "method": {"name": "r²SCAN", "program": "dft", "known_error": "On compounds other than oxides and halides in our tests, it missed measured formation enthalpies by 0.06 eV per atom and volumes by 1.6% on average. Its competing phases and elements may have used any of our builds. Put on one zero, their energies agreed within 0.13 meV per atom in nine of ten, but about one magnetic run in fifty ended in another state."}, "notes": ["A learned potential took the relaxation's first steps, and DFT finished it. No distortion of lower symmetry was looked for, except any that an order of spins or orbitals brings, so the crystal may be unstable against one.", "The values with spin–orbit coupling rest on a further run, with no atom moved and the spins started along c. All the others leave it out.", "The hull is built from a list of measured and predicted phases of these elements, in the same method. Most of those were relaxed by a learned potential and then loosely by DFT, which in a few left the potential's cell as it was.", "In our tests the cohesive energies of 22 transition metals missed by 0.4 eV per atom on average, and a compound carries its elements' errors in proportion.", "The states at the Fermi level are averaged over about 0.1 eV.", "A label such as Sc1 counts that element's sites, in the structure's order.", "The formation energy is relative to hcp Sc (ferromagnetic in r²SCAN, unlike the real metal; the moments lower that metal by about 40 meV per Sc atom) and rhombohedral Sb.", "Our list of phases has no other structure of this formula, so none was compared."], "caution": "Some of these results are doubtful; see the notes after them.", "values": {"formation_energy_eV_per_atom": -0.749, "energy_above_hull_meV_per_atom": 22, "cohesive_energy_eV_per_atom": 4.35, "band_gap_eV": 0.0, "states_at_fermi_level_per_eV_per_atom": 0.89, "unenhanced_sommerfeld_coefficient_mJ_per_K2_per_mol_of_atoms": 2.09, "density_g_per_cm3": 4.73, "volume_Å3_per_atom": 23.47, "magnetic_order": "ferrimagnetic", "kind_of_order_is_decided_in_this_method": false, "net_moment_μB_per_formula_unit": 0.43, "formation_energy_with_spin_orbit_eV_per_atom": -0.748, "band_gap_with_spin_orbit_eV": 0.0, "states_at_fermi_level_with_spin_orbit_per_eV_per_atom": 0.88, "dimensions_of_bonding": 3, "is_polar": false, "nearest_neighbours_Å": {"Sc–Sb": 2.93, "Sc–Sc": 3.0}, "neighbours": {"Sc1 and Sc3": "10 Sc at 3.00 to 3.48 Å and 2 Sb at 3.05 to 3.07 Å [cuboctahedron]", "Sc2": "8 Sc (4 at 3.00, 2 at 3.42 and 2 at 3.43 Å) and 4 Sb at 3.05 Å [cuboctahedron]", "Sc4 and Sc5": "5 Sb at 2.93 to 3.05 Å and 4 Sc at 3.42 to 3.48 Å", "Sb1 and Sb2": "9 Sc at 2.93 to 3.07 Å"}, "lowest_mixture_of_other_formulas": [{"formula": "Sc2Sb", "space_group": "P4/nmm", "share_of_atoms": 0.857, "formation_energy_eV_per_atom": -0.899, "structure_is_from": "the Materials Project"}, {"formula": "Sc", "share_of_atoms": 0.143}], "energy_above_that_mixture_meV_per_atom": 22}, "structure": {"cell": {"a": 4.254, "b": 36.491, "c": 4.233}, "sites": [["Sc", "4c", 0, 0.0343, 0.25], ["Sc", "4c", 0, 0.2499, 0.25], ["Sc", "4c", 0, 0.4645, 0.25], ["Sc", "4c", 0, 0.6099, 0.25], ["Sc", "4c", 0, 0.8238, 0.25], ["Sb", "4c", 0, 0.6901, 0.25], ["Sb", "4c", 0, 0.9046, 0.25]], "relaxed_in": "r²SCAN", "before_relaxation": {"source": "a calculated one from the Alexandria database", "space_group": "Cmcm", "cell": {"a": 4.258, "b": 36.523, "c": 4.238}, "sites": [["Sc", "4c", 0, 0.0344, 0.25], ["Sc", "4c", 0, 0.2499, 0.25], ["Sc", "4c", 0, 0.465, 0.25], ["Sc", "4c", 0, 0.6096, 0.25], ["Sc", "4c", 0, 0.8237, 0.25], ["Sb", "4c", 0, 0.69, 0.25], ["Sb", "4c", 0, 0.9048, 0.25]]}}, "notes_on_the_results": {"notes": ["The relaxed crystal is itself among the listed phases, one from Alexandria.", "The magnetic order is undecided, since the lowest states are too close to rank with confidence. DFT often gives a metal weak moments that the real one lacks, so this one's may not be real."]}, "run_times": {"relaxation_and_ground_state": ["The learned potential PET-MAD, first guess at the structure, which DFT may not use (14 atoms): 12 s on 4 vCPUs (Intel Xeon).", "r²SCAN single point, 2 runs (14 atoms): 16 s (160 k-points, light settings) and 26 s (42 k-points, spin-polarised) on 4 vCPUs (AMD EPYC).", "r²SCAN single point, 40 runs (spin-polarised): from 13 s (14 atoms, 160 k-points, light settings) to 3.4 min (28 atoms, 90 k-points, light settings) on 16 vCPUs (AMD EPYC), summing to 38 min.", "r²SCAN relaxation (14 atoms, 140 k-points, spin-polarised, 5 steps): 47 s on 16 vCPUs (AMD EPYC).", "r²SCAN single point, 9 runs (spin-polarised, light settings): from 67 s (28 atoms, 80 k-points) to 2.5 min (14 atoms, 160 k-points) on 16 vCPUs (AMD EPYC), summing to 17 min.", "r²SCAN single point with band energies (14 atoms, 256 k-points, bands at 155 k-points, spin-polarised): 66 s on 16 vCPUs (AMD EPYC).", "r²SCAN single point with density of states (14 atoms, 77 k-points, 616-point k-mesh for the density of states, spin-polarised): 28 s on 16 vCPUs (AMD EPYC).", "r²SCAN+SOC single point with density of states (14 atoms, 77 k-points, 616-point k-mesh for the density of states): 1.7 min on 16 vCPUs (AMD EPYC).", "Together these used 16 vCPU-hours."]}}